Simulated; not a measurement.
{"material": "amorphous Si₁O₀.₄₄N₁.₀₄ on GaP", "family": "amorphous insulators on silicon, germanium and other cubic channels", "design": {"channel": "GaP", "host": "Si", "guest": null, "share": 0.4, "nitrogen": 0.7}, "what": "one periodic stack of amorphous Si₁O₀.₄₄N₁.₀₄ and GaP(001), with two interfaces", "formula": "Ga48N70O29P40Si61", "method": "A stack is periodic, with two abrupt interfaces on GaP(001), and has no native oxide, interlayer, hydrogen or fixed charge. Both of the channel's faces end in Ga. The insulator has just enough extra anions to take the electrons of the faces' cut bonds. The insulator was melted and quenched between the faces by the learned potential PET-MAD, with every mass set to 25 u, under restraints that keep the channel whole, its back bonds free of anions, the anions apart and the film unpolarised. Then r²SCAN relaxed it for up to about eight steps at one k-point, with the channel's inner planes held, and lined up the two sides by the potentials at their atoms. The insulator's edges are medians over 5 cells of the glass alone, which PET-MAD quenched and r²SCAN relaxed. They are from PBE0 with 1/ε∞ of exact exchange, in one snapshot of PET-MAD's zero-point and 300 K vibrations. The channel's edges are HSE06's at r²SCAN's lattice, with the valence edge raised as spin–orbit coupling raises r²SCAN's. The code is our DFT code, but for the channel's lattice and spin–orbit shift and the glass's ε∞, which are VASP's.", "check_against_measurements": {"summary": "This method failed its check, against internal photoemission from one group on 12 channels and photoemission from seven groups on silicon. Between channels, a change in the insulator's conduction edge over the channel's valence edge was 0.68 eV off (root mean square), where 0.5 was allowed and predicting no change gives 0.70. A change of insulator was 0.69 eV off for electrons, against 0.64, and 0.87 for holes, against 0.92. Without silica, both were about twice as far off as predicting no change. Against internal photoemission, the conduction edges of insulators other than silica lay 0.5 eV too low on silicon, on average, and 0.5 eV too high on germanium. Barriers for holes were 0.7 eV too high on average, and Al₂O₃'s and HfO₂'s on silicon 0.9 to 2.3 eV too high. Nine of the alloy channels weren't compared, SiGe among them. The channel's gap, which the barrier for electrons subtracts, is unchecked, as are the density, the permittivity and the bonds.", "properties": {}}, "caveats": ["The potential feels no long-range field, and it sets where the ions near the interface end up, and so the interface's dipole. Melting eight pairs again in r²SCAN moved their mean barriers by up to 0.7 eV, and the standard errors leave that out.", "A stack has a gap if r²SCAN gives it over 0.3 eV at its one k-point. The others are averaged in, and the mean is unsound if they are the majority.", "By our own rule, a cell is partly crystallised if its cations' strongest Bragg peak is over half a perfect crystal's. Glassy ones have 0.15 to 0.4 of it, and some lie between.", "The hybrid's gaps of these glasses can miss those of real films by about 2 eV either way. Silica's is 9.9 eV against a measured 8.9 (Afanas'ev and Stesmans, 2000)."], "this_stack": {"electron_barrier_ev": 2.234, "hole_barrier_ev": 1.317, "r2scan_gap_at_one_k_point_ev": 0.802}, "mean_of_all_stacks": {"electron_barrier_ev": 2.337, "hole_barrier_ev": 1.214, "percent_with_a_gap": 70.0}, "partly_crystallised": false, "strongest_bragg_peak_of_the_cations": 0.141, "mean_atom_of_the_channel_faces": {"bonds_to_insulator_anions": 1.875, "bonds_to_insulator_cations": 0.312, "bonds_along_the_face": 0.0, "share_with_under_four_bonds": 0.312}, "largest_force_left_ev_angstrom": 0.106, "quench_ps": 13.8, "structure_from_learned_potential": {"lattice_angstrom": [[10.9, 0.0, 0.0], [0.0, 10.9, 0.0], [0.0, 0.0, 32.972]], "sites_fractional": [["Ga", 0.9838, 0.9791, 0.4022], ["Ga", 0.294, 0.2636, 0.4393], ["Ga", 0.0018, 0.4813, 0.4129], ["Ga", 0.2593, 0.7677, 0.4128], ["Ga", 0.4847, 0.9714, 0.4093], ["Ga", 0.7698, 0.2412, 0.42], ["Ga", 0.5089, 0.5197, 0.4275], ["Ga", 0.7747, 0.7483, 0.4071], ["P", 0.1432, 0.3602, 0.379], ["P", 0.3782, 0.133, 0.3777], ["P", 0.1325, 0.8732, 0.3691], ["P", 0.375, 0.6203, 0.375], ["P", 0.6239, 0.3709, 0.379], ["P", 0.8743, 0.1305, 0.368], ["P", 0.6231, 0.8611, 0.3709], ["P", 0.8859, 0.6117, 0.3698], ["Ga", 0.0079, 0.2545, 0.3316], ["Ga", 0.2565, 0.0097, 0.3313], ["Ga", 0.0019, 0.7475, 0.3291], ["Ga", 0.2495, 0.4961, 0.3335], ["Ga", 0.5039, 0.2524, 0.3333], ["Ga", 0.7465, 0.0005, 0.3304], ["Ga", 0.4928, 0.7415, 0.3302], ["Ga", 0.7439, 0.49, 0.3322], ["P", 0.125, 0.125, 0.2893], ["P", 0.375, 0.375, 0.2893], ["P", 0.125, 0.625, 0.2893], ["P", 0.375, 0.875, 0.2893], ["P", 0.625, 0.125, 0.2893], ["P", 0.875, 0.375, 0.2893], ["P", 0.625, 0.625, 0.2893], ["P", 0.875, 0.875, 0.2893], ["Ga", 0.0, 0.0, 0.2479], ["Ga", 0.25, 0.25, 0.2479], ["Ga", 0.0, 0.5, 0.2479], ["Ga", 0.25, 0.75, 0.2479], ["Ga", 0.5, 0.0, 0.2479], ["Ga", 0.75, 0.25, 0.2479], ["Ga", 0.5, 0.5, 0.2479], ["Ga", 0.75, 0.75, 0.2479], ["P", 0.125, 0.375, 0.2066], ["P", 0.375, 0.125, 0.2066], ["P", 0.125, 0.875, 0.2066], ["P", 0.375, 0.625, 0.2066], ["P", 0.625, 0.375, 0.2066], ["P", 0.875, 0.125, 0.2066], ["P", 0.625, 0.875, 0.2066], ["P", 0.875, 0.625, 0.2066], ["Ga", 0.0, 0.25, 0.1653], ["Ga", 0.25, 0.0, 0.1653], ["Ga", 0.0, 0.75, 0.1653], ["Ga", 0.25, 0.5, 0.1653], ["Ga", 0.5, 0.25, 0.1653], ["Ga", 0.75, 0.0, 0.1653], ["Ga", 0.5, 0.75, 0.1653], ["Ga", 0.75, 0.5, 0.1653], ["P", 0.125, 0.125, 0.124], ["P", 0.375, 0.375, 0.124], ["P", 0.125, 0.625, 0.124], ["P", 0.375, 0.875, 0.124], ["P", 0.625, 0.125, 0.124], ["P", 0.875, 0.375, 0.124], ["P", 0.625, 0.625, 0.124], ["P", 0.875, 0.875, 0.124], ["Ga", 0.0033, 0.9989, 0.0838], ["Ga", 0.2526, 0.2524, 0.0816], ["Ga", 0.994, 0.5039, 0.0841], ["Ga", 0.2498, 0.7501, 0.0833], ["Ga", 0.4983, 0.012, 0.0789], ["Ga", 0.7459, 0.2528, 0.084], ["Ga", 0.4899, 0.5129, 0.082], ["Ga", 0.7425, 0.7535, 0.0843], ["P", 0.1159, 0.3812, 0.0415], ["P", 0.3709, 0.1451, 0.0323], ["P", 0.135, 0.8802, 0.0441], ["P", 0.3603, 0.6291, 0.0357], ["P", 0.6198, 0.3838, 0.0428], ["P", 0.8706, 0.1274, 0.045], ["P", 0.6262, 0.875, 0.04], ["P", 0.8727, 0.6364, 0.0433], ["Ga", 0.0339, 0.2095, 0.0108], ["Ga", 0.247, 0.9922, 0.9916], ["Ga", 0.9919, 0.7712, 0.0032], ["Ga", 0.1736, 0.5316, 0.995], ["Ga", 0.4632, 0.324, 0.9978], ["Ga", 0.7795, 0.9822, 0.0027], ["Ga", 0.4581, 0.7989, 0.003], ["Ga", 0.7541, 0.5049, 0.0073], ["O", 0.2994, 0.7562, 0.8307], ["N", 0.9739, 0.481, 0.6718], ["N", 0.8678, 0.3858, 0.4422], ["Si", 0.7732, 0.4887, 0.4718], ["N", 0.8082, 0.7588, 0.7814], ["O", 0.3009, 0.6678, 0.9413], ["N", 0.973, 0.7481, 0.7085], ["Si", 0.3953, 0.7412, 0.4784], ["O", 0.9993, 0.2773, 0.5819], ["Si", 0.6837, 0.0215, 0.9224], ["O", 0.4385, 0.9282, 0.5896], ["N", 0.0173, 0.2436, 0.5037], ["N", 0.9378, 0.0827, 0.8206], ["Si", 0.8593, 0.818, 0.6736], ["Si", 0.34, 0.5215, 0.9305], ["Si", 0.0277, 0.9861, 0.9521], ["N", 0.1671, 0.3385, 0.7179], ["N", 0.9297, 0.3423, 0.7958], ["Si", 0.251, 0.4816, 0.7162], ["O", 0.4705, 0.0938, 0.4664], ["N", 0.7082, 0.8662, 0.9152], ["Si", 0.6042, 0.4277, 0.9285], ["Si", 0.2104, 0.2058, 0.7438], ["Si", 0.7576, 0.8429, 0.8197], ["Si", 0.6678, 0.2372, 0.5635], ["Si", 0.476, 0.6223, 0.564], ["N", 0.8481, 0.3863, 0.8808], ["Si", 0.1489, 0.9251, 0.8908], ["Si", 0.4142, 0.9154, 0.9153], ["O", 0.7278, 0.06, 0.6873], ["N", 0.0267, 0.748, 0.5097], ["O", 0.8682, 0.6455, 0.9071], ["N", 0.7418, 0.4663, 0.9545], ["N", 0.0605, 0.5044, 0.4689], ["Si", 0.0505, 0.3373, 0.6768], ["N", 0.2368, 0.3437, 0.5597], ["N", 0.0861, 0.5479, 0.5994], ["Si", 0.0594, 0.8847, 0.7145], ["Si", 0.6229, 0.6688, 0.6925], ["Si", 0.7576, 0.9785, 0.5433], ["N", 0.1415, 0.5911, 0.7179], ["O", 0.2738, 0.0879, 0.7206], ["Si", 0.9905, 0.5791, 0.7096], ["Si", 0.963, 0.1738, 0.5483], ["O", 0.538, 0.0029, 0.9029], ["Si", 0.1404, 0.7623, 0.8329], ["Si", 0.0541, 0.0112, 0.7954], ["N", 0.2277, 0.1195, 0.4674], ["Si", 0.4868, 0.5563, 0.7698], ["Si", 0.9694, 0.3828, 0.4862], ["N", 0.6075, 0.005, 0.5276], ["Si", 0.7441, 0.2592, 0.8821], ["N", 0.4671, 0.7845, 0.8877], ["Si", 0.9441, 0.2006, 0.7826], ["O", 0.7112, 0.2773, 0.8345], ["Si", 0.0878, 0.8712, 0.5371], ["O", 0.6997, 0.5657, 0.6679], ["N", 0.7262, 0.104, 0.4592], ["N", 0.8736, 0.7295, 0.6298], ["Si", 0.6018, 0.8519, 0.8747], ["N", 0.9126, 0.9053, 0.9754], ["N", 0.6234, 0.4589, 0.4694], ["Si", 0.7927, 0.4949, 0.5585], ["Si", 0.3479, 0.9575, 0.7286], ["N", 0.4592, 0.4851, 0.5381], ["Si", 0.1611, 0.7296, 0.9358], ["N", 0.4669, 0.4437, 0.9525], ["Si", 0.6306, 0.9509, 0.7062], ["N", 0.0236, 0.0182, 0.9], ["Si", 0.3102, 0.9259, 0.8286], ["Si", 0.756, 0.6062, 0.7681], ["Si", 0.5702, 0.992, 0.5785], ["N", 0.122, 0.7601, 0.8841], ["N", 0.1991, 0.8051, 0.568], ["O", 0.139, 0.3262, 0.638], ["N", 0.3359, 0.5841, 0.7533], ["O", 0.5944, 0.1353, 0.5941], ["O", 0.5241, 0.4557, 0.6353], ["O", 0.318, 0.9694, 0.5228], ["N", 0.6407, 0.5271, 0.8907], ["N", 0.9472, 0.9616, 0.6857], ["N", 0.801, 0.6641, 0.5471], ["Si", 0.8185, 0.3859, 0.8251], ["O", 0.4828, 0.6674, 0.6747], ["Si", 0.215, 0.6912, 0.7483], ["O", 0.3564, 0.5489, 0.8814], ["N", 0.8515, 0.4404, 0.5151], ["O", 0.8089, 0.6442, 0.467], ["N", 0.3728, 0.3776, 0.4777], ["O", 0.2293, 0.4444, 0.95], ["N", 0.854, 0.8807, 0.425], ["Si", 0.9507, 0.5733, 0.6265], ["N", 0.0771, 0.655, 0.9714], ["O", 0.68, 0.0694, 0.9679], ["O", 0.9539, 0.2199, 0.6811], ["Si", 0.9507, 0.7275, 0.7642], ["N", 0.3793, 0.8856, 0.4484], ["O", 0.3168, 0.247, 0.777], ["N", 0.8295, 0.502, 0.6077], ["N", 0.6289, 0.9339, 0.83], ["N", 0.3967, 0.9562, 0.7876], ["N", 0.093, 0.1413, 0.7701], ["N", 0.8109, 0.1308, 0.5539], ["N", 0.4299, 0.7475, 0.5312], ["Si", 0.4611, 0.2733, 0.779], ["N", 0.5878, 0.2506, 0.5176], ["Si", 0.7981, 0.5106, 0.9077], ["O", 0.3259, 0.4843, 0.6745], ["N", 0.6977, 0.7315, 0.8546], ["Si", 0.1348, 0.6261, 0.4916], ["Si", 0.6017, 0.1162, 0.4913], ["Si", 0.7416, 0.7385, 0.5899], ["Si", 0.0822, 0.1087, 0.486], ["Si", 0.3491, 0.8609, 0.5559], ["N", 0.5134, 0.406, 0.7727], ["O", 0.8606, 0.1387, 0.7463], ["Si", 0.2078, 0.6324, 0.5783], ["N", 0.4776, 0.946, 0.7042], ["O", 0.6516, 0.9687, 0.7561], ["N", 0.2191, 0.848, 0.7278], ["N", 0.2202, 0.5721, 0.5306], ["N", 0.7824, 0.107, 0.8922], ["Si", 0.5519, 0.004, 0.7902], ["N", 0.1558, 0.8876, 0.9448], ["N", 0.612, 0.6404, 0.5942], ["Si", 0.6395, 0.5862, 0.8436], ["O", 0.6275, 0.2851, 0.9134], ["N", 0.1062, 0.0991, 0.9778], ["N", 0.9825, 0.0456, 0.4548], ["Si", 0.1225, 0.369, 0.5907], ["Si", 0.4057, 0.6702, 0.8566], ["N", 0.3954, 0.9126, 0.9665], ["N", 0.1499, 0.9264, 0.8269], ["N", 0.7059, 0.896, 0.5862], ["N", 0.6767, 0.3892, 0.5764], ["N", 0.5022, 0.6168, 0.8207], ["Si", 0.3066, 0.4362, 0.5274], ["O", 0.5022, 0.6683, 0.4558], ["N", 0.6154, 0.6227, 0.7441], ["Si", 0.8384, 0.9852, 0.4621], ["N", 0.8989, 0.5772, 0.7504], ["Si", 0.8631, 0.7367, 0.506], ["N", 0.0575, 0.0277, 0.535], ["Si", 0.4212, 0.5592, 0.6456], ["Si", 0.8116, 0.7741, 0.8902], ["Si", 0.6643, 0.5008, 0.6207], ["N", 0.8267, 0.8939, 0.5065], ["Si", 0.523, 0.3892, 0.502], ["N", 0.2453, 0.7016, 0.4651], ["Si", 0.341, 0.0172, 0.4767], ["N", 0.7052, 0.8135, 0.69], ["N", 0.7424, 0.5211, 0.8122], ["Si", 0.9018, 0.0298, 0.8669], ["N", 0.8755, 0.8746, 0.855], ["N", 0.3543, 0.6206, 0.6014], ["Si", 0.8706, 0.1013, 0.6986], ["N", 0.3037, 0.9652, 0.8808], ["O", 0.0041, 0.9058, 0.7625], ["O", 0.5374, 0.1545, 0.7916], ["N", 0.0958, 0.7, 0.7888]]}, "structure_after_r2scan": {"lattice_angstrom": [[10.9, 0.0, 0.0], [0.0, 10.9, 0.0], [0.0, 0.0, 32.972]], "sites_fractional": [["Ga", 0.9862, 0.9823, 0.4002], ["Ga", 0.2982, 0.2634, 0.4361], ["Ga", 0.0028, 0.4837, 0.4114], ["Ga", 0.2638, 0.7716, 0.4113], ["Ga", 0.4896, 0.9734, 0.4087], ["Ga", 0.7711, 0.2437, 0.419], ["Ga", 0.4933, 0.5134, 0.4303], ["Ga", 0.7772, 0.7477, 0.4082], ["P", 0.1441, 0.3605, 0.3782], ["P", 0.3824, 0.1331, 0.3762], ["P", 0.1341, 0.8747, 0.3682], ["P", 0.3753, 0.62, 0.3745], ["P", 0.6209, 0.371, 0.3793], ["P", 0.8745, 0.1331, 0.3667], ["P", 0.6252, 0.8593, 0.371], ["P", 0.8858, 0.6129, 0.369], ["Ga", 0.0089, 0.2558, 0.3312], ["Ga", 0.2579, 0.0108, 0.331], ["Ga", 0.0024, 0.7488, 0.3291], ["Ga", 0.2496, 0.4972, 0.3332], ["Ga", 0.5065, 0.2539, 0.3327], ["Ga", 0.7467, 0.9998, 0.3308], ["Ga", 0.4934, 0.7417, 0.3306], ["Ga", 0.7424, 0.4894, 0.3327], ["P", 0.125, 0.125, 0.2893], ["P", 0.375, 0.375, 0.2893], ["P", 0.125, 0.625, 0.2893], ["P", 0.375, 0.875, 0.2893], ["P", 0.625, 0.125, 0.2893], ["P", 0.875, 0.375, 0.2893], ["P", 0.625, 0.625, 0.2893], ["P", 0.875, 0.875, 0.2893], ["Ga", 0.0, 0.0, 0.2479], ["Ga", 0.25, 0.25, 0.2479], ["Ga", 0.0, 0.5, 0.2479], ["Ga", 0.25, 0.75, 0.2479], ["Ga", 0.5, 0.0, 0.2479], ["Ga", 0.75, 0.25, 0.2479], ["Ga", 0.5, 0.5, 0.2479], ["Ga", 0.75, 0.75, 0.2479], ["P", 0.125, 0.375, 0.2066], ["P", 0.375, 0.125, 0.2066], ["P", 0.125, 0.875, 0.2066], ["P", 0.375, 0.625, 0.2066], ["P", 0.625, 0.375, 0.2066], ["P", 0.875, 0.125, 0.2066], ["P", 0.625, 0.875, 0.2066], ["P", 0.875, 0.625, 0.2066], ["Ga", 0.0, 0.25, 0.1653], ["Ga", 0.25, 0.0, 0.1653], ["Ga", 0.0, 0.75, 0.1653], ["Ga", 0.25, 0.5, 0.1653], ["Ga", 0.5, 0.25, 0.1653], ["Ga", 0.75, 0.0, 0.1653], ["Ga", 0.5, 0.75, 0.1653], ["Ga", 0.75, 0.5, 0.1653], ["P", 0.125, 0.125, 0.124], ["P", 0.375, 0.375, 0.124], ["P", 0.125, 0.625, 0.124], ["P", 0.375, 0.875, 0.124], ["P", 0.625, 0.125, 0.124], ["P", 0.875, 0.375, 0.124], ["P", 0.625, 0.625, 0.124], ["P", 0.875, 0.875, 0.124], ["Ga", 0.0032, 0.9993, 0.0833], ["Ga", 0.2515, 0.2526, 0.0812], ["Ga", 0.9943, 0.5033, 0.0838], ["Ga", 0.2497, 0.7501, 0.0828], ["Ga", 0.4981, 0.011, 0.0791], ["Ga", 0.7456, 0.2524, 0.0838], ["Ga", 0.4892, 0.5124, 0.0818], ["Ga", 0.7417, 0.7538, 0.0841], ["P", 0.1152, 0.3799, 0.0406], ["P", 0.3702, 0.1428, 0.0319], ["P", 0.1339, 0.8798, 0.0429], ["P", 0.3588, 0.6272, 0.0346], ["P", 0.6174, 0.3813, 0.0423], ["P", 0.8695, 0.1264, 0.0439], ["P", 0.6254, 0.8751, 0.0391], ["P", 0.872, 0.6362, 0.0428], ["Ga", 0.0329, 0.2085, 0.0091], ["Ga", 0.2472, 0.9916, 0.9901], ["Ga", 0.9904, 0.7695, 0.0018], ["Ga", 0.1728, 0.5295, 0.9936], ["Ga", 0.4623, 0.3189, 0.9967], ["Ga", 0.7787, 0.9813, 0.0012], ["Ga", 0.4574, 0.797, 0.0016], ["Ga", 0.7525, 0.5026, 0.0071], ["O", 0.2986, 0.7499, 0.8288], ["N", 0.9766, 0.4768, 0.6695], ["N", 0.8697, 0.3893, 0.4403], ["Si", 0.7753, 0.4924, 0.4703], ["N", 0.8087, 0.753, 0.7806], ["O", 0.3002, 0.6648, 0.9404], ["N", 0.9742, 0.7417, 0.7077], ["Si", 0.396, 0.7438, 0.4774], ["O", 0.0003, 0.2831, 0.5785], ["Si", 0.6824, 0.017, 0.9214], ["O", 0.4403, 0.9329, 0.5875], ["N", 0.0181, 0.247, 0.501], ["N", 0.9347, 0.0768, 0.8188], ["Si", 0.8607, 0.814, 0.6733], ["Si", 0.3378, 0.5179, 0.9297], ["Si", 0.0279, 0.9842, 0.9508], ["N", 0.1685, 0.3307, 0.7149], ["N", 0.9267, 0.3393, 0.7947], ["Si", 0.2515, 0.4753, 0.7148], ["O", 0.4718, 0.0954, 0.4646], ["N", 0.7061, 0.8621, 0.9144], ["Si", 0.6024, 0.424, 0.9282], ["Si", 0.2095, 0.1986, 0.7418], ["Si", 0.7578, 0.8367, 0.8191], ["Si", 0.6709, 0.2393, 0.5617], ["Si", 0.478, 0.6256, 0.5629], ["N", 0.8464, 0.3827, 0.8803], ["Si", 0.1491, 0.922, 0.8897], ["Si", 0.4131, 0.9124, 0.9138], ["O", 0.73, 0.0547, 0.6854], ["N", 0.0292, 0.7534, 0.5076], ["O", 0.8671, 0.6414, 0.9062], ["N", 0.7399, 0.4634, 0.9542], ["N", 0.063, 0.5086, 0.4669], ["Si", 0.053, 0.3317, 0.6741], ["N", 0.2376, 0.3476, 0.556], ["N", 0.0872, 0.5484, 0.597], ["Si", 0.0611, 0.8788, 0.714], ["Si", 0.6236, 0.6651, 0.6917], ["Si", 0.7599, 0.9812, 0.5414], ["N", 0.1403, 0.5824, 0.7179], ["O", 0.2664, 0.0768, 0.7188], ["Si", 0.9902, 0.5714, 0.7086], ["Si", 0.9653, 0.177, 0.5459], ["O", 0.5378, 0.9983, 0.9009], ["Si", 0.1391, 0.7582, 0.8318], ["Si", 0.054, 0.0083, 0.7943], ["N", 0.2298, 0.1222, 0.4646], ["Si", 0.487, 0.5507, 0.7692], ["Si", 0.9715, 0.3873, 0.4848], ["N", 0.6093, 0.0066, 0.5258], ["Si", 0.7434, 0.2548, 0.882], ["N", 0.4649, 0.781, 0.886], ["Si", 0.9432, 0.1972, 0.7819], ["O", 0.7109, 0.2722, 0.8343], ["Si", 0.0902, 0.8758, 0.5357], ["O", 0.6994, 0.5628, 0.6661], ["N", 0.7253, 0.1039, 0.4564], ["N", 0.8753, 0.7284, 0.6287], ["Si", 0.6002, 0.8482, 0.8735], ["N", 0.911, 0.9035, 0.9733], ["N", 0.6265, 0.462, 0.4679], ["Si", 0.7943, 0.4978, 0.5569], ["Si", 0.3478, 0.9504, 0.7278], ["N", 0.4605, 0.4901, 0.5354], ["Si", 0.1601, 0.7267, 0.9348], ["N", 0.4637, 0.4385, 0.9514], ["Si", 0.6315, 0.9474, 0.7051], ["N", 0.024, 0.0155, 0.8984], ["Si", 0.3108, 0.9218, 0.8273], ["Si", 0.7547, 0.6002, 0.7676], ["Si", 0.5733, 0.9941, 0.5769], ["N", 0.1224, 0.7574, 0.8829], ["N", 0.2008, 0.8079, 0.5666], ["O", 0.1406, 0.3243, 0.6349], ["N", 0.3368, 0.5769, 0.7514], ["O", 0.5973, 0.1375, 0.592], ["O", 0.5233, 0.4566, 0.6323], ["O", 0.3179, 0.9683, 0.5203], ["N", 0.6404, 0.5232, 0.8904], ["N", 0.9496, 0.9557, 0.6845], ["N", 0.8051, 0.6665, 0.5459], ["Si", 0.8171, 0.3815, 0.8248], ["O", 0.484, 0.6648, 0.6732], ["Si", 0.2148, 0.6838, 0.7477], ["O", 0.3539, 0.5444, 0.8804], ["N", 0.8539, 0.4452, 0.5133], ["O", 0.8106, 0.6493, 0.4652], ["N", 0.3802, 0.3867, 0.4726], ["O", 0.2251, 0.4421, 0.9481], ["N", 0.8557, 0.8851, 0.4221], ["Si", 0.952, 0.5717, 0.6251], ["N", 0.0753, 0.6526, 0.97], ["O", 0.6767, 0.0673, 0.9665], ["O", 0.9564, 0.2135, 0.6774], ["Si", 0.9496, 0.7183, 0.7632], ["N", 0.3806, 0.888, 0.4459], ["O", 0.3212, 0.2408, 0.7724], ["N", 0.8305, 0.5019, 0.6059], ["N", 0.6278, 0.9267, 0.8281], ["N", 0.3965, 0.9508, 0.7856], ["N", 0.0935, 0.1401, 0.7701], ["N", 0.8127, 0.1345, 0.5507], ["N", 0.4316, 0.7504, 0.5299], ["Si", 0.4637, 0.2685, 0.778], ["N", 0.5903, 0.2518, 0.5156], ["Si", 0.7973, 0.5068, 0.9075], ["O", 0.323, 0.4836, 0.6722], ["N", 0.6972, 0.7268, 0.854], ["Si", 0.1361, 0.631, 0.4901], ["Si", 0.6033, 0.1173, 0.4896], ["Si", 0.7454, 0.7399, 0.5892], ["Si", 0.0841, 0.1125, 0.484], ["Si", 0.3504, 0.8635, 0.5546], ["N", 0.5161, 0.4012, 0.7712], ["O", 0.8641, 0.1389, 0.7438], ["Si", 0.2091, 0.6351, 0.577], ["N", 0.4778, 0.9451, 0.7028], ["O", 0.6533, 0.9655, 0.7546], ["N", 0.22, 0.8383, 0.726], ["N", 0.2223, 0.578, 0.5288], ["N", 0.7815, 0.102, 0.8911], ["Si", 0.5525, 0.9988, 0.7888], ["N", 0.1557, 0.8849, 0.9434], ["N", 0.615, 0.6418, 0.5918], ["Si", 0.6381, 0.5817, 0.8433], ["O", 0.6261, 0.2817, 0.9127], ["N", 0.1056, 0.0981, 0.9761], ["N", 0.9845, 0.0494, 0.4525], ["Si", 0.1248, 0.3717, 0.5881], ["Si", 0.4045, 0.6652, 0.8558], ["N", 0.3952, 0.9112, 0.9648], ["N", 0.1503, 0.9216, 0.8251], ["N", 0.7076, 0.8971, 0.5839], ["N", 0.6772, 0.3919, 0.5736], ["N", 0.5011, 0.6121, 0.8198], ["Si", 0.3087, 0.4437, 0.5254], ["O", 0.5003, 0.671, 0.4535], ["N", 0.6149, 0.6175, 0.7429], ["Si", 0.8407, 0.9875, 0.46], ["N", 0.8949, 0.57, 0.7482], ["Si", 0.8662, 0.7405, 0.5051], ["N", 0.0591, 0.0331, 0.5329], ["Si", 0.4204, 0.5583, 0.6442], ["Si", 0.81, 0.7706, 0.8899], ["Si", 0.6649, 0.5017, 0.6188], ["N", 0.8268, 0.8964, 0.5042], ["Si", 0.5298, 0.392, 0.5014], ["N", 0.2465, 0.7051, 0.4632], ["Si", 0.3417, 0.0191, 0.4748], ["N", 0.7056, 0.8093, 0.6887], ["N", 0.7413, 0.5167, 0.8118], ["Si", 0.9015, 0.0251, 0.8657], ["N", 0.8752, 0.8696, 0.8544], ["N", 0.3558, 0.6215, 0.5998], ["Si", 0.8733, 0.0963, 0.6968], ["N", 0.3035, 0.962, 0.8791], ["O", 0.0055, 0.9047, 0.761], ["O", 0.5383, 0.1489, 0.7904], ["N", 0.0937, 0.6949, 0.7879]]}, "definitions": "The barrier for holes is the channel's valence edge less the insulator's, and that for electrons is the insulator's conduction edge less the channel's. By our own rule, the glass's valence edge passes over one filled level for every 20 anions, which in oxides usually puts it 0.2 to 0.7 eV under the highest, and with nitrogen can put it further. Its conduction edge passes over up to as many empty levels that are spread over fewer than ten atoms.", "run_times": ["r²SCAN and HSE06 on the channel's crystal in our DFT code (8 atoms): 15 s on 16 vCPUs (AMD EPYC).", "melt, quench and vibrations of the glass with PET-MAD, 6 runs (129 atoms): 2,822 to 3,154 s each on 4 vCPUs (AMD EPYC).", "r²SCAN relaxation of the glass in our DFT code, 5 runs (129 atoms): 83 to 142 s each on 16 vCPUs (AMD EPYC, Intel Xeon).", "levels of the glass in our DFT code, once with HSE06 and twice with dielectric-dependent PBE0, 5 runs (129 atoms): 141 to 441 s each on 16 vCPUs (AMD EPYC, Intel Xeon).", "r²SCAN relaxation of the glass in our DFT code, with no result: 363 s on 16 vCPUs (Intel Xeon).", "melt and quench of the insulator on the channel with PET-MAD, 10 runs (248 atoms): 1,281 to 1,720 s each on 16 vCPUs (AMD EPYC).", "r²SCAN relaxation of the stack in our DFT code, 10 runs (248 atoms): 133 to 294 s each on 16 vCPUs (AMD EPYC, Intel Xeon)."]}